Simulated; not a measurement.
{"material": "Pm-3n W(111) on P6₃/mmc Ho(0001)", "family": "joints between two conductors", "design": {"substrate": "Ho", "film": "W Pm-3n", "fit": 1}, "method": "One abrupt interface between two stoichiometric slabs in vacuum, at 0 K, with the film strained to the substrate. Indices are on the axes of each space group's standard setting. Each crystal was relaxed beforehand in r²SCAN+rVV10 in VASP. The learned potential PET-MAD ranked its faces and endings, and with D3 chose the arrangement, and but for magnetic metals and some other magnets set the film's thinning and inner displacements and each slab's far face, which DFT holds as they are. r²SCAN+rVV10 in our DFT code (PAW, 480 eV, dipole correction) relaxed up to 6 Å on each side of the interface, and the same atoms of each slab alone, for up to three pairs of endings. The values are those of the pair with the highest work of separation less the cost of its two cuts, which is the potential's less what the bare slabs gain in DFT.", "check_against_measurements": {"summary": "The works were compared with published values for 30 pairs. The 6 pairs of solid elements, whose values rest on estimated surface energies, were 0.27 J/m² off (root mean square), but the 24 of a metal on a carbide, nitride or boride, mostly measured as liquid drops and then raised by 28% (the median by which the solid metals' calculated surface energies exceed their liquids' measured surface tensions), were 1.3 J/m² too high on average, and their differences hardly beat predicting none (1.15 against 1.26 J/m²). The work functions of 41 faces, nearly all of elements, were 0.31 eV off, and 0.11 eV too low on average. Works between other compounds, and the distance, are unchecked. About a fifth of the library was added after this comparison: most of its magnets, ordered alloys and semimetals, every crystal of over 24 atoms, and those with Pr, Nd or a noble gas.", "properties": {"work of separation": {"bar": "missed, with an error in a change of 1.18 J/m², against a bar of 0.45 and 1.44 for predicting no change", "least_change_taken_as_resolved": "1.45 J/m²"}, "contact potential": {"bar": "missed, with an error in a change of 0.41 eV, against a bar of 0.30 and 0.82 for predicting no change", "least_change_taken_as_resolved": "0.45 eV"}}}, "known_limit": "Where our DFT code holds a lanthanide's 4f shell in the core, it uses pslibrary's PAW files with an added f projector. That projector was set by agreement with VASP, so a repeat in VASP isn't wholly independent.", "warnings": ["The 4f electrons of Ho are held in the core, as for a trivalent atom, by pslibrary's PAW files with an added f projector that was set by agreement with VASP.", "Nothing tests how far the two crystals would react in time, or whether this interface could be grown. Other faces, endings or oxygen contents can give very different values."], "substrate": {"formula": "Ho", "space_group": "P6_3/mmc", "lattice_lengths_A": [3.595, 3.595, 5.544], "face": "(0001)", "cells_in_the_ending": 1, "outer_planes_before_relaxing": "Ho, Ho at 2.8 Å", "bare_work_function_eV": 3.36}, "film": {"formula": "W", "space_group": "Pm-3n", "lattice_lengths_A": [5.037, 5.037, 5.037], "face": "(111)", "cells_in_the_ending": 1, "outer_planes_before_relaxing": "W₃, W at 0.7 Å, W₃ at 1.5 Å, W at 2.2 Å", "note": "The lattice lengths are the unstrained crystal's, and the bare levels the strained film's.", "bare_work_function_eV": 4.47}, "fit": "1 cell of W(111) on 4 of Ho(0001), with [1-10] along [11-20], in 44.8 Å² and 52 atoms; the film is strained by +0.9% and +0.9% in the plane and −0.7% along its normal", "values": {"work_of_separation_J_per_m2": 4.21, "shortest_distance_across_A": 2.95, "contact_potential_eV": 1.11}, "standard_errors": {"work_of_separation_J_per_m2": 0.03, "contact_potential_eV": 0.08, "shortest_distance_across_A": 0.09}, "definitions": {"work_of_separation_J_per_m2": "The energy to part the interface into two relaxed slabs, with the film still strained.", "shortest_distance_across_A": "The shortest distance between an atom of the substrate and one of the film.", "contact_potential_eV": "The film's work function less the substrate's, on the bare faces that join.", "standard_errors": "Rough allowances for tied endings, a field in a slab, charge in r²SCAN's bands or a semimetal's gap on the k-mesh. They aren't statistical, and leave out the method's own error."}, "search": ["the learned potential PET-MAD, with D3's dispersion, relaxed 32 placings of 2 pairs of endings, and has a work of separation of 4.22 J/m² for this one", "Ho ends, before relaxing and in one cell of its face, in Ho, Ho at 2.8 Å", "W ends, before relaxing and in one cell of its face, in W₃, W at 0.7 Å, W₃ at 1.5 Å, W at 2.2 Å", "the potential has no spin, and was given Y in place of Ho"], "other_endings": ["in the same DFT with W ending in W, W₃ at 0.7 Å, W at 1.5 Å, W₃ at 2.2 Å, which ranks 0.07 J/m² behind: contact potential +0.96 eV and work of separation 4.15 J/m², with a bare work function of 4.32 eV for W and W–Ho nearest across (its joined cell's furthest atom, of Ho, moved 0.47 Å)", "another pair of endings ties with the first, in this ranking or in the potential's alone, so its values could have come first"], "bonding": "shortest distance across 2.95 Å (W–Ho, the film's atom first); contacts within 1.17 times their covalent radii and 0.7 Å of both atoms' shortest: W–Ho 40.2 per nm² at 2.95–3.54 Å", "structure": {"cell_A": [[7.189, 0.0, 0.0], [-3.595, 6.226, 0.0], [0.0, 0.0, 38.4]], "symbols": "Ho Ho Ho Ho Ho Ho Ho Ho Ho Ho Ho Ho Ho Ho Ho Ho Ho Ho Ho Ho W W W W W W W W W W W W W W W W W W W W W W W W W W W W W W W W", "substrate_atoms": 20, "positions_from_the_learned_potential_A": [[1.8, 1.02, 7.19], [0.0, 2.07, 9.94], [1.8, 1.04, 12.82], [0.0, 2.08, 15.75], [1.98, 1.33, 18.9], [0.0, 4.14, 7.19], [-1.8, 5.19, 9.94], [0.0, 4.15, 12.82], [-1.78, 5.26, 15.63], [-0.35, 4.16, 18.91], [5.39, 1.02, 7.19], [3.6, 2.07, 9.94], [5.39, 1.04, 12.82], [3.65, 2.03, 15.64], [5.56, 0.72, 18.9], [3.6, 4.14, 7.19], [1.8, 5.19, 9.94], [3.59, 4.15, 12.82], [1.73, 5.16, 15.64], [3.6, 4.14, 18.24], [3.6, 4.14, 31.21], [2.59, 1.39, 30.61], [-0.69, 4.64, 30.61], [5.32, 0.16, 30.61], [0.01, 2.06, 30.05], [4.45, 2.59, 29.37], [-2.67, 5.65, 29.37], [1.84, 4.18, 29.36], [0.01, 6.22, 28.56], [-0.9, 3.59, 27.87], [6.33, 0.52, 27.88], [1.78, 2.09, 27.87], [3.6, 4.14, 27.16], [0.9, 4.67, 26.45], [4.49, 1.54, 26.45], [-1.78, 6.22, 26.45], [0.01, 2.07, 25.72], [2.7, 5.69, 24.99], [2.71, 2.59, 24.99], [-1.8, 4.15, 24.99], [0.0, 6.22, 24.27], [0.9, 0.55, 23.56], [0.87, 3.6, 23.56], [5.43, 2.05, 23.56], [3.6, 4.14, 22.91], [2.74, 1.51, 22.1], [-0.88, 4.71, 22.1], [1.75, 6.21, 22.1], [0.0, 2.07, 21.29], [4.59, 2.78, 20.83], [-2.91, 5.68, 20.84], [1.93, 3.96, 20.83]], "relaxed_positions_A": [[1.8, 1.02, 7.19], [0.0, 2.07, 9.94], [1.8, 1.04, 12.82], [-0.0, 2.07, 15.64], [1.99, 1.34, 18.76], [0.0, 4.14, 7.19], [-1.8, 5.19, 9.94], [0.0, 4.15, 12.82], [-1.79, 5.27, 15.56], [-0.35, 4.15, 18.76], [5.39, 1.02, 7.19], [3.6, 2.07, 9.94], [5.39, 1.04, 12.82], [3.66, 2.02, 15.56], [5.57, 0.71, 18.76], [3.6, 4.14, 7.19], [1.8, 5.19, 9.94], [3.59, 4.15, 12.82], [1.72, 5.15, 15.56], [3.61, 4.15, 18.06], [3.6, 4.15, 31.0], [2.59, 1.39, 30.39], [-0.69, 4.65, 30.4], [5.32, 0.17, 30.4], [0.01, 2.07, 29.84], [4.45, 2.59, 29.15], [-2.67, 5.65, 29.16], [1.84, 4.19, 29.15], [0.01, 6.22, 28.35], [-0.9, 3.59, 27.66], [6.33, 0.52, 27.66], [1.77, 2.09, 27.66], [3.6, 4.14, 26.94], [0.9, 4.67, 26.24], [4.49, 1.54, 26.24], [-1.78, 6.22, 26.24], [0.0, 2.07, 25.52], [2.7, 5.7, 24.78], [2.7, 2.58, 24.79], [-1.79, 4.14, 24.79], [0.01, 6.22, 24.06], [0.91, 0.55, 23.35], [0.87, 3.61, 23.35], [5.43, 2.05, 23.35], [3.6, 4.14, 22.71], [2.76, 1.52, 21.9], [-0.9, 4.72, 21.9], [1.75, 6.18, 21.91], [0.01, 2.07, 21.15], [4.62, 2.82, 20.6], [-2.95, 5.69, 20.61], [1.94, 3.92, 20.61]], "largest_force_eV_per_A": 0.019}, "run_times": ["structure search with the learned potential PET-MAD and D3 (52 atoms): 118 s on 16 vCPUs (AMD EPYC).", "r²SCAN+rVV10 relaxation of a slab in our DFT code, 5 runs (20 to 52 atoms): 63 to 320 s each on 16 vCPUs (AMD EPYC, Intel Xeon).", "r²SCAN+rVV10 single point of a slab in our DFT code, 5 runs (20 to 52 atoms): 26 to 233 s each on 16 vCPUs (AMD EPYC, Intel Xeon)."]}